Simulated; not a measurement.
{"formula": "Mg2TiRh3", "space_group": "Cmmm", "property": "plasma frequency and Fermi velocity", "method": {"name": "r²SCAN", "program": "The DFT code and BoltzTraP2 26.3.1", "known_error": "In our tests on 28 metals, its plasma frequencies missed the measured ones by 13% in the median and were mostly too high, most of all in the magnets Fe and FeSn, at 1.7 and 2.6 times the measured."}, "notes": ["BoltzTraP2 interpolated the bands from 516 irreducible k-points. The sums over the Fermi surface are at 300 K, without spin–orbit coupling. The plasma frequency is Drude's, unscreened. All electrons are taken to have one mean free path λ, which isn't calculated. Correlations that make electrons heavier are left out."], "values": {"plasma_frequency_eV": 4.42, "rms_fermi_velocity_1e5_m_per_s": 5.97, "resistivity_times_mean_free_path_1e-16_ohm_m2": 15.7, "lowest_plasma_frequency_eV": 4.35, "highest_plasma_frequency_eV": 4.51, "resistivity_times_mean_free_path_along_best_axis_1e-16_ohm_m2": 15.6, "resistivity_times_mean_free_path_along_worst_axis_1e-16_ohm_m2": 16.0}, "structure": {"cell": {"a": 4.351, "b": 13.027, "c": 6.191}, "sites": [["Mg", "2a", 0, 0, 0], ["Mg", "2d", 0, 0, 0.5], ["Mg", "4i", 0, 0.3333, 0], ["Ti", "4j", 0, 0.337, 0.5], ["Rh", "4l", 0, 0.5, 0.2559], ["Rh", "8n", 0, 0.17, 0.2614]], "relaxed_in": "r²SCAN", "starting_structure": "a calculated one from the Alexandria database"}, "ground_state": {"method": "r²SCAN", "program": "dft", "energy_above_hull_meV_per_atom": 0, "magnetic_order": "none"}, "notes_on_the_results": {"notes": ["The plasma frequency is 4.51 eV along a, 4.41 along b and 4.35 along c, with a root mean square of 4.42. On their own k-mesh, these sums have 0.31 states per eV and atom at the Fermi level.", "The resistivity times λ is 15.6 × 10⁻¹⁶ Ω m² along a, 15.6 along c and 16.0 along b, with a harmonic mean of 15.7."]}, "run_times": {"this_property": ["r²SCAN single point with band energies, 5 runs (12 atoms, 270 k-points): from 10 s (bands at 516 k-points) to 18 s (bands at 216 k-points) on 16 vCPUs (AMD EPYC), summing to 73 s.", "BoltzTraP2, band interpolation and Boltzmann transport, 3 runs (12 atoms, 6 bands): from 9 s (216 irreducible k-points) to 12 s (516 irreducible k-points) on 4 vCPUs (AMD EPYC), summing to 31 s.", "Together these used 22 vCPU-minutes."]}}